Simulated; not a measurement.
{"property": "adsorption energy", "adsorbate": "SiMe3(NMe2)", "adsorbate_name": "(dimethylamino)trimethylsilane", "adsorbate_formula": "C5H15NSi", "surface": "Ru(0001), with a quarter layer of O in hcp hollows (2×2)", "series": ["Adsorption of trimethylsilyl compounds, Me3SiX, on Ru(0001), with a quarter layer of O in hcp hollows (2×2), changing the group X", "Adsorption of SiMe3(NMe2) on metals with adsorbed O, changing the metal, with its usual cover of O", "Adsorption of SiMe3(NMe2) on the metals, nitrides and oxides that meet in selective deposition, changing the surface", "Adsorption of SiMe3(NMe2) on Ru(0001), changing how the surface is ended"], "definition": "The energy of the slab with one adsorbate, less those of the relaxed clean slab and the free adsorbate, so that a negative one means binding. It has no zero-point, thermal or spin–orbit term.", "method": "Plane-wave PAW DFT, with a dipole correction and Gaussian smearing of 0.2 eV, extrapolated to none. r²SCAN+rVV10 relaxed the slabs at a cutoff of 570 eV with a shifted 2×2 mesh, and their energies are single points with a shifted 3×3 mesh. rev-vdW-DF2 and vdW-DF2 each relaxed the lowest structure and its references again, with no search of its own (so a looser form may be lower in it) and with the slab scaled to its own lattice, at 510 eV (570 for vdW-DF2). The free adsorbate is in a box, at Γ with 0.01 eV of smearing, relaxed from a conformer that the learned potential OrbMol chose. The DFT code's cutoffs are the middle of a smooth edge, and its single points have its search for lower electronic states. The slab's runs have no spin.", "slab": "The slab was cut from the bulk crystal, with 4 atomic layers. The lowest 2 are held at the bulk's places. Its cell has 64 Ru and 4 O, and one adsorbate on one side, which is 0.99 per nm².", "search": "The learned potential PET-MAD with D3 and another learned potential proposed poses from 240 starts and 48 further moves. DFT took a few steps in 10 trials, and went on to relax 4. The search was for the whole molecule, and didn't look for its reactions, whose products may lie much lower. Starts were put in contact, so a barrier may lie between the gas and a structure here.", "known_errors": "This sort of face wasn't checked against measurements. On others r²SCAN+rVV10 mostly bound small adsorbates too strongly, with mean errors of 23% for atoms, radicals and CO on bare metals, 31% for other molecules there and 41% on bare conducting compounds. Against the RPA on its own structures, on Cu, Ru, Mo and TiN, r²SCAN+rVV10 bound molecules more strongly by 0.42 eV on average (44%, in 38 cases), and atoms and radicals by 0.45 eV (12%, in 17). rev-vdW-DF2 did so by 21% and 13%. In 70 random cases, two searches that were at least as thorough as this one differed by over 0.05 eV in five (by up to 1.2 eV, or about 50%), and in a sixth only one of them found a minimum with the molecule whole. So a lower structure is missed in a few per cent or more. In 25 cases, 1.3 to 2 times the area moved the energy by 0.02 eV on average (1%), and 0.19 at most. On ten metallic faces two more held layers moved CO's and O's energies by 0.06 eV on average (2%), and by 0.13 at most.", "adsorption_energy_eV": {"r²SCAN+rVV10": -1.21, "rev-vdW-DF2": -1.04, "vdW-DF2": -0.75}, "agreement": "The 3 functionals agree on the sign. They span 0.46 eV, or 38% of r²SCAN+rVV10's value.", "log10_of_the_desorption_rate_per_s": {"about": "Only an estimate, which takes the binding energy for the barrier. Its prefactor of 1e16 per second is assumed, and could be off by two or three powers of ten. Each 0.1 eV of error in the energy is about another, and r²SCAN+rVV10 mostly binds too strongly, so the true rate is probably higher, and may lie outside the range. A reaction may come first.", "150 °C": {"r²SCAN+rVV10": 2, "range_over_the_functionals": [2, 7]}, "300 °C": {"r²SCAN+rVV10": 5, "range_over_the_functionals": [5, 9]}}, "in_r²SCAN+rVV10": {"geometry": {"about": "A bond here is a distance within 0.4 Å of the sum of two covalent radii, or 0.3 Å with H.", "binding": "1 of its H is bonded to 1 Ru of the surface.", "bonds_to_the_surface": {"adsorbate H (which had bonds to 1 C) to surface Ru": {"ang": [2.05], "bond_index_ICOBI": [0.06]}}, "height_of_its_lowest_C_over_the_outermost_O_ang": 1.53, "its_most_changed_bonds_free_and_adsorbed_ang": {"Si–N": [[1.735, 1.787]], "C–H": [[1.092, 1.122], [1.096, 1.104], [1.093, 1.089], [1.096, 1.093]], "C–N": [[1.449, 1.468], [1.449, 1.463]]}, "largest_move_in_the_slab_but_for_H_ang": {"Ru": 0.1}, "shortest_distance_to_its_periodic_images_ang": 5.04}, "parts_of_the_energy_eV": {"straining_the_slab": 0.11, "straining_the_adsorbate": 0.2, "between_its_periodic_images_without_the_slab": -0.01, "joining_the_two_in_those_shapes": -1.51}, "rVV10's_term_within_the_whole_eV": -0.75, "bader_charges_e": {"net_on_the_adsorbate's_atoms": 0.13, "at_its_closest_bonds_before_and_after": {"adsorbate H (which had bonds to 1 C)": [-0.01, -0.02], "surface Ru": [-0.01, 0.03]}}, "dipole_of_the_free_adsorbate_debye": 0.21, "work_function_clean_and_covered_eV": [5.29, 4.02], "d_band_centre_of_the_clean_site_from_the_fermi_level_eV": {"Ru": -1.64}, "structure": {"about": "In Å, from the slab's nearest atom, with z along the outward normal.", "cell_ang": [[10.788, 0.0, 0.0], [-5.394, 9.343, 0.0], [0.0, 0.0, 28.0]], "adsorbate": ["Si -1.00 -1.26 3.78", "C -0.12 -1.41 5.42", "H 0.95 -1.61 5.31", "H -0.22 -0.48 5.98", "H -0.55 -2.21 6.04", "C -0.04 -0.05 2.73", "H 0.21 0.89 3.23", "H -0.73 0.25 1.89", "H 0.89 -0.50 2.38", "C -2.74 -0.69 4.13", "H -3.35 -0.58 3.24", "H -2.69 0.28 4.63", "H -3.25 -1.37 4.82", "C 0.30 -3.54 3.21", "N -0.95 -2.83 2.93", "C -2.09 -3.72 3.16", "H 1.16 -2.91 2.99", "H 0.37 -4.44 2.60", "H 0.35 -3.86 4.26", "H -3.03 -3.20 2.96", "H -2.11 -4.11 4.19", "H -2.03 -4.59 2.49"], "nearest_atoms_of_the_slab": ["Ru 0.00 0.00 0.00", "O 0.00 -6.25 1.20", "O -2.75 -1.52 1.16", "O 2.70 -1.56 1.21", "Ru 0.02 -4.61 0.03", "Ru -2.70 -4.68 -0.02", "Ru -2.72 0.10 0.03", "Ru -1.24 -2.41 0.16", "Ru -1.43 2.30 0.05", "O 0.01 3.10 1.20", "Ru 2.71 0.08 0.05", "Ru 1.30 -2.40 0.03", "Ru -4.14 -2.38 0.04", "Ru 1.44 2.29 0.06", "Ru -1.43 -7.06 0.06", "Ru 2.70 -4.68 -0.05", "Ru 1.43 -7.06 0.06"]}}, "as_the_other_functionals_relaxed_it": {"rev-vdW-DF2": {"lattice_longer_by_percent": 0.5, "bond_from_its_H_to_Ru_ang": 1.91}, "vdW-DF2": {"lattice_longer_by_percent": 3.6, "binding": "Its H is near enough to the surface's Ru for a long or partial bond.", "distance_from_its_H_to_Ru_ang": 2.35}}, "orbital_levels_from_the_vacuum_eV": {"about": "An empty level within 1.2 eV of the vacuum is left out.", "r²SCAN+rVV10": {"free_adsorbate": {"highest_filled": -4.97}}}, "runs_below": "They are those on the slab with its adsorbate, and any that ran out of memory. The references' had like inputs, and are left out with their warnings. The first steps were stopped after six on purpose, which the DFT code can call a failure.", "run_times": ["relaxations with a learned potential, and not DFT (90 atoms): 53 s on one shared H100.", "search for poses with the learned potential PET-MAD-S 1.6.0 and D3 (90 atoms): 1,073 s on 16 vCPUs (AMD EPYC).", "r²SCAN+rVV10 first steps from several poses in the DFT code, 3 runs (90 atoms): 499 to 1,001 s each on 8 vCPUs (AMD EPYC).", "r²SCAN+rVV10 relaxation, 4 runs (90 atoms): 275 to 322 s each on 8 vCPUs (AMD EPYC).", "r²SCAN+rVV10 single point, 3 runs (90 atoms): 315 to 713 s each on 8 vCPUs (AMD EPYC).", "rev-vdW-DF2 relaxation (90 atoms): 1,034 s on 8 vCPUs (AMD EPYC).", "rev-vdW-DF2 single point (90 atoms): 111 s on 8 vCPUs (AMD EPYC).", "vdW-DF2 relaxation (90 atoms): 590 s on 8 vCPUs (AMD EPYC).", "vdW-DF2 single point (90 atoms): 154 s on 8 vCPUs (Intel Xeon)."]}